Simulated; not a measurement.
{"formula": "AgSnF6", "space_group": "P-1", "property": "altermagnetism and spin splitting", "method": {"name": "r²SCAN", "program": "dft", "known_error": "Its classing of a given order agreed with a second analysis for all 137 antiferromagnets in our tests, so it is as sure as the calculated order and structure."}, "notes": ["The values leave out spin–orbit coupling.", "The remaining notes are on the crystal's structure and ground state.", "r²SCAN can choose the wrong magnetic order, or give one to a crystal that really has none."], "caution": "The crystal's structure or ground state is in some doubt; see the notes after the results.", "structure": {"cell": {"a": 5.149, "b": 5.177, "c": 5.634, "alpha": 65.56, "beta": 88.91, "gamma": 60.87}, "sites": [["Ag", "1a", 0, 0, 0], ["Sn", "1f", 0.5, 0, 0.5], ["F", "2i", 0.1235, 0.1353, 0.2655], ["F", "2i", 0.2486, 0.1652, 0.7378], ["F", "2i", 0.4369, 0.4367, 0.2791]], "relaxed_in": "r²SCAN", "starting_structure": "a measured one from the Crystallography Open Database"}, "values": {"is_altermagnet": false, "largest_spin_moment_within_a_sphere_μB": 0.62}, "ground_state": {"method": "r²SCAN", "program": "dft", "energy_above_hull_meV_per_atom": 0, "magnetic_order": "antiferromagnetic"}, "notes_on_the_results": {"notes": ["In the calculated order, spins are parallel out to 5.15 Å, and opposed in all of the Ag–Ag pairs at 5.18 Å and in all at 5.23 Å. The real crystal's pattern can be another.", "It isn't an altermagnet, since a translation takes one spin's atoms to the other's, which makes the two spins' bands the same at every k-point. None of the orders that were searched is one.", "The remaining notes are on the crystal's structure and ground state.", "Without a U, the gap in r²SCAN of a compound with moments on an open d shell can be several times too narrow."]}}